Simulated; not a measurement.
{"formula": "Sr2La4Sn3O2", "space_group": "I4/mmm", "property": "electric field gradients and quadrupole couplings", "method": {"name": "r²SCAN", "program": "dft", "known_error": "In our tests on 74 crystals, 83 quadrupole couplings of various elements lay typically 10% from the measured ones, and within 25% four times in five, though small ones can be far off."}, "notes": ["The gradients are for atoms at rest. Vzz is the tensor's principal value of largest size. A coupling is the size of eQVzz/h, for the isotope's tabulated quadrupole moment Q (Stone, IAEA, INDC(NDS)-0833, 2021). A site's number counts its element's sites in the structure's order.", "Spin–orbit coupling is left out, which can move the gradients at and beside Sn. In our tests it moved some heavy elements' by next to nothing, and Bi's in Bi₂Se₃ by over half."], "caution": "Some of these results are doubtful; see the notes after them.", "values": {"sites": {"Sr": {"Vzz_1e21_V_per_m2": -2.78, "asymmetry": 0.0, "isotope": "87Sr", "quadrupole_coupling_size_MHz": 20.5, "highest_NQR_line_MHz": 3.41}, "La": {"Vzz_1e21_V_per_m2": -7.89, "asymmetry": 0.52, "Vzz_axis": "at right angles to c (towards a neighbouring O)", "isotope": "139La", "quadrupole_coupling_size_MHz": 39.3, "highest_NQR_line_MHz": 8.18}, "Sn1": {"Vzz_1e21_V_per_m2": null}, "Sn2": {"Vzz_1e21_V_per_m2": 1.95, "asymmetry": 0.0}, "O": {"Vzz_1e21_V_per_m2": 0.87, "asymmetry": 0.0, "isotope": "17O", "quadrupole_coupling_size_MHz": 0.541, "highest_NQR_line_MHz": 0.162}}}, "structure": {"cell": {"a": 5.01, "c": 26.35}, "sites": [["Sr", "4e", 0, 0, 0.3013], ["La", "8g", 0, 0.5, 0.0858], ["Sn", "2a", 0, 0, 0], ["Sn", "4e", 0, 0, 0.1707], ["O", "4e", 0, 0, 0.4021]], "relaxed_in": "r²SCAN", "starting_structure": "a calculated one from the Alexandria database"}, "ground_state": {"method": "r²SCAN", "program": "dft", "energy_above_hull_meV_per_atom": 44, "magnetic_order": "none"}, "notes_on_the_results": {"notes": ["In 10²¹ V/m², Vzz comes out as −1.26 (asymmetry 0.00) at Sn1. That isn't given as a value, since it changes much with the k-points.", "At Sr, Sn2 and O, a coarser mesh of k-points may change the gradient by up to a quarter, or by 0.04 × 10²¹ V/m² where it is small."]}, "run_times": {"this_property": ["r²SCAN single point with electric field gradients (11 atoms, 675 k-points): 14 s on 16 vCPUs (AMD EPYC).", "r²SCAN single point with electric field gradients (11 atoms, 288 k-points): 26 s on 4 vCPUs (AMD EPYC).", "Together these used 5.5 vCPU-minutes."]}}